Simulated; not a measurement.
{"formula": "Ba3NiZn2", "space_group": "Pnma", "property": "relaxed structure and formation energy", "method": {"name": "r²SCAN", "program": "dft", "known_error": "On alloys and other crystals with few anions or none in our tests, it missed measured formation enthalpies by 0.05 eV per atom and volumes by 1.5% on average. Its competing phases and elements may have used any of our builds. Put on one zero, their energies agreed within 0.13 meV per atom in nine of ten, but about one magnetic run in fifty ended in another state."}, "notes": ["A learned potential took the relaxation's first steps, and DFT finished it. No distortion of lower symmetry was looked for, except any that an order of spins or orbitals brings, so the crystal may be unstable against one.", "The hull is built from a list of measured and predicted phases of these elements, in the same method. Most of those were relaxed by a learned potential and then loosely by DFT, which in a few left the potential's cell as it was.", "In our tests the cohesive energies of 22 transition metals missed by 0.4 eV per atom on average, and a compound carries its elements' errors in proportion.", "The states at the Fermi level are averaged over about 0.1 eV.", "A label such as Ba1 counts that element's sites, in the structure's order.", "The formation energy is relative to bcc Ba, ferromagnetic fcc Ni and hcp Zn.", "Our list of phases has no other structure of this formula, so none was compared."], "values": {"formation_energy_eV_per_atom": -0.092, "energy_above_hull_meV_per_atom": 67, "cohesive_energy_eV_per_atom": 2.38, "band_gap_eV": 0.0, "states_at_fermi_level_per_eV_per_atom": 0.88, "unenhanced_sommerfeld_coefficient_mJ_per_K2_per_mol_of_atoms": 2.08, "density_g_per_cm3": 4.72, "volume_Å3_per_atom": 35.26, "magnetic_order": "none", "dimensions_of_bonding": 3, "is_polar": false, "nearest_neighbours_Å": {"Ni–Zn": 2.47, "Ba–Zn": 3.23, "Ba–Ni": 3.28}, "neighbours": {"Ba1": "1 Ni at 3.40 Å and 4 Zn (2 at 3.45 and 2 at 3.56 Å)", "Ba2": "3 Zn (1 at 3.23 and 2 at 3.34 Å) and 2 Ni at 3.28 Å", "Ba3": "3 Ni (1 at 3.29 and 2 at 3.47 Å) and 5 Zn (1 at 3.34, 2 at 3.35 and 2 at 3.45 Å)", "Ni": "3 Zn (1 at 2.47 and 2 at 2.50 Å) and 6 Ba at 3.28 to 3.47 Å", "Zn1": "1 Ni at 2.47 Å and 6 Ba (2 at 3.34, 2 at 3.35 and 2 at 3.56 Å)", "Zn2": "2 Ni at 2.50 Å (125° apart) and 6 Ba (1 at 3.23, 1 at 3.34 and 4 at 3.45 Å)"}, "lowest_mixture_of_other_formulas": [{"formula": "Ba2Zn", "space_group": "I4/mmm", "share_of_atoms": 0.667, "formation_energy_eV_per_atom": -0.149, "structure_is_from": "the Materials Project"}, {"formula": "BaNi2Zn", "space_group": "R-3m", "share_of_atoms": 0.222, "formation_energy_eV_per_atom": -0.142, "structure_is_from": "OQMD"}, {"formula": "NiZn", "space_group": "P4/mmm", "share_of_atoms": 0.111, "formation_energy_eV_per_atom": -0.254, "structure_is_from": "the Materials Project"}], "energy_above_that_mixture_meV_per_atom": 67}, "structure": {"cell": {"a": 14.172, "b": 4.433, "c": 13.469}, "sites": [["Ba", "4c", 0.0849, 0.25, 0.1343], ["Ba", "4c", 0.2049, 0.25, 0.8251], ["Ba", "4c", 0.4041, 0.25, 0.076], ["Ni", "4c", 0.133, 0.25, 0.3815], ["Zn", "4c", 0.2603, 0.25, 0.507], ["Zn", "4c", 0.4327, 0.25, 0.8296]], "relaxed_in": "r²SCAN", "before_relaxation": {"source": "a calculated one from the Alexandria database", "space_group": "Pnma", "cell": {"a": 13.587, "b": 4.542, "c": 13.594}, "sites": [["Ba", "4c", 0.069, 0.25, 0.1283], ["Ba", "4c", 0.2105, 0.25, 0.8028], ["Ba", "4c", 0.3932, 0.25, 0.0602], ["Ni", "4c", 0.1262, 0.25, 0.3691], ["Zn", "4c", 0.2758, 0.25, 0.4867], ["Zn", "4c", 0.4509, 0.25, 0.8203]]}}, "notes_on_the_results": {"notes": ["No lower state came from starting with parallel or opposed spins."]}, "run_times": {"relaxation_and_ground_state": ["The learned potential PET-OMat, first guess at the structure, which DFT may not use (24 atoms): 10 s on 4 vCPUs (AMD EPYC).", "r²SCAN single point, 2 runs (24 atoms): 51 s (40 k-points, light settings) and 2.8 min (12 k-points, spin-polarised) on 4 vCPUs (Intel Xeon).", "r²SCAN single point, 9 runs (light settings): from 18 s (24 atoms, 48 k-points) to 4.2 min (48 atoms, 20 k-points, spin-polarised) on 16 vCPUs (Intel Xeon), summing to 14 min.", "r²SCAN relaxation, 4 runs (24 atoms): from 24 s (108 k-points, 2 steps) to 4.9 min (48 k-points, spin-polarised, 9 steps) on 16 vCPUs (Intel Xeon), summing to 9.8 min.", "r²SCAN single point with band energies (24 atoms, 81 k-points, bands at 87 k-points): 1.8 min on 16 vCPUs (Intel Xeon).", "Together these used 7.2 vCPU-hours."]}}